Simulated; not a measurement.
{"material": "amorphous Si₂Ta₂O₉ on GaN", "family": "amorphous insulators on GaN and silicon carbide", "design": {"channel": "GaN", "host": "Si", "guest": "Ta", "share": 0.5, "nitrogen": 0}, "what": "one cell of amorphous Si₂Ta₂O₉", "formula": "Ta16O72Si16", "method": "Quenched from the melt with the learned potential PET-MAD, which also gave the vibrations, and relaxed with its cell in r²SCAN (our DFT code). The gap with vibrations is from one snapshot, so its difference from the gap at rest is noisy. A gap is at Γ. It passes over one filled level for every 20 anions, and up to as many empty ones that are spread over fewer than ten atoms. The optical permittivity is from r²SCAN in VASP.", "check_against_measurements": {"summary": "Barriers for holes were compared with 18 photoemission values from three groups, mostly of simple oxides on GaN. A change of insulator within one group's values was 0.63 eV off, against 1.03 eV for predicting no change, but among the metal oxides alone it was hardly better than predicting no change. Barriers for electrons failed the same check (1.6 eV off, no better than no change), and oxynitrides, the interface's own dipole and the other properties are unchecked.", "properties": {"barrier for holes": {"bar": "missed, with an error in a change of 0.63 eV, where 0.5 was allowed and predicting no change gives 1.03", "least_change_taken_as_resolved": "0.65 eV"}}, "failed": {"barrier for electrons": "an error in a change of 1.63 eV, against a bar of 0.50 and 1.60 for predicting no change"}}, "known_limit": "Against 12 measured cases on GaN and SiC, ten of this method's conduction edges were within about 0.8 eV, as often high as low. MgO's was about 3 eV too low, and that of an oxide of Al and Ti 1.5 eV too high. So a change in the barrier for electrons between insulators was no better than predicting none.", "caveats": ["By our own rule, a cell is partly crystallised if its cations' strongest Bragg peak is over half a perfect crystal's. Glassy ones have 0.15 to 0.4 of it, and some lie between.", "The hybrid's gaps of these glasses can miss those of real films by about 2 eV either way. Silica's is 9.9 eV against a measured 8.9 (Afanas'ev and Stesmans, 2000), and MgO's barriers on GaN are 2.3 eV for holes and 0.1 for electrons, against a measured 1.2 and 2.8 (Supardan and colleagues, 2019)."], "quench_ps": 13.8, "partly_crystallised": false, "density_g_cm3": 4.342, "optical_permittivity_zz": 2.848, "gap_ev": {"r2scan": 4.243, "hse06": 5.34, "dielectric_dependent_pbe0": 7.083, "dielectric_dependent_pbe0_with_vibrations": 6.873}, "cations": {"Si": {"anions_around": 4.0, "median_bond_angstrom": 1.62}, "Ta": {"anions_around": 5.125, "median_bond_angstrom": 1.929}}, "largest_force_left_ev_angstrom": 0.023, "structure_from_learned_potential": {"lattice_angstrom": [[11.933, 0.0, 0.0], [0.0, 11.933, 0.0], [0.0, 0.0, 11.933]], "sites_fractional": [["O", 0.1215, 0.2625, 0.2963], ["O", 0.5314, 0.4123, 0.7962], ["Ta", 0.7066, 0.8807, 0.972], ["O", 0.9096, 0.6647, 0.9908], ["Si", 0.4741, 0.4624, 0.6807], ["O", 0.0244, 0.398, 0.7567], ["O", 0.1575, 0.4259, 0.5679], ["O", 0.4924, 0.9369, 0.7213], ["O", 0.2255, 0.4672, 0.1961], ["O", 0.78, 0.2296, 0.8691], ["O", 0.8633, 0.8789, 0.0061], ["O", 0.788, 0.4769, 0.8029], ["Ta", 0.8756, 0.3509, 0.7945], ["O", 0.7274, 0.5384, 0.0159], ["O", 0.0002, 0.9798, 0.5823], ["Ta", 0.4152, 0.8777, 0.8443], ["Si", 0.277, 0.3699, 0.5353], ["O", 0.3073, 0.2708, 0.1168], ["Ta", 0.2668, 0.3142, 0.2675], ["O", 0.0276, 0.7702, 0.6382], ["Ta", 0.6725, 0.7535, 0.2349], ["O", 0.64, 0.9818, 0.0786], ["Si", 0.821, 0.0952, 0.868], ["Si", 0.6718, 0.126, 0.5326], ["O", 0.7329, 0.4674, 0.4326], ["Ta", 0.4863, 0.9685, 0.1328], ["O", 0.177, 0.0642, 0.4696], ["O", 0.3522, 0.461, 0.9048], ["O", 0.2472, 0.7246, 0.2089], ["O", 0.5444, 0.8402, 0.2282], ["O", 0.2083, 0.0927, 0.7038], ["O", 0.0997, 0.845, 0.1008], ["O", 0.2687, 0.2372, 0.5457], ["Si", 0.2885, 0.1025, 0.811], ["O", 0.6003, 0.0585, 0.4403], ["O", 0.331, 0.9041, 0.1278], ["Ta", 0.8403, 0.2547, 0.0444], ["Si", 0.3611, 0.2024, 0.0119], ["O", 0.9355, 0.4035, 0.3795], ["O", 0.5301, 0.4593, 0.0338], ["O", 0.9272, 0.1601, 0.4338], ["Si", 0.0362, 0.8574, 0.5349], ["Si", 0.9335, 0.6727, 0.6516], ["O", 0.4113, 0.0657, 0.5617], ["Si", 0.2214, 0.9504, 0.4097], ["O", 0.9494, 0.8198, 0.4357], ["O", 0.8965, 0.6619, 0.7781], ["Si", 0.2146, 0.8578, 0.1783], ["O", 0.727, 0.773, 0.3872], ["O", 0.8678, 0.1041, 0.9986], ["O", 0.0371, 0.6328, 0.1544], ["O", 0.3624, 0.4006, 0.635], ["Ta", 0.6027, 0.3684, 0.4411], ["Ta", 0.2959, 0.5887, 0.8335], ["O", 0.904, 0.2325, 0.191], ["O", 0.165, 0.8543, 0.4894], ["O", 0.5558, 0.4551, 0.572], ["O", 0.7265, 0.0006, 0.8595], ["O", 0.6902, 0.7632, 0.0787], ["Ta", 0.1845, 0.6029, 0.1328], ["O", 0.4198, 0.5806, 0.7268], ["O", 0.7842, 0.0608, 0.5654], ["O", 0.4909, 0.254, 0.4443], ["Ta", 0.6527, 0.4646, 0.1442], ["Si", 0.1803, 0.1433, 0.5793], ["O", 0.1702, 0.9291, 0.2848], ["O", 0.7016, 0.7466, 0.8687], ["O", 0.7039, 0.3128, 0.085], ["O", 0.4584, 0.2742, 0.9523], ["O", 0.8839, 0.6179, 0.3699], ["Ta", 0.9245, 0.1165, 0.6135], ["O", 0.8587, 0.2684, 0.664], ["Si", 0.0861, 0.4801, 0.6679], ["Si", 0.4837, 0.0693, 0.6731], ["O", 0.9267, 0.3518, 0.9602], ["Si", 0.8455, 0.7306, 0.4374], ["O", 0.9922, 0.5567, 0.6103], ["Si", 0.4762, 0.403, 0.9227], ["O", 0.2177, 0.6157, 0.9793], ["O", 0.4149, 0.1331, 0.7709], ["O", 0.5129, 0.8714, 0.9615], ["Ta", 0.9682, 0.2607, 0.3311], ["O", 0.0605, 0.2015, 0.5978], ["O", 0.1742, 0.5563, 0.7438], ["Ta", 0.9508, 0.7752, 0.0965], ["O", 0.8, 0.4674, 0.2214], ["O", 0.4981, 0.0631, 0.2514], ["O", 0.7023, 0.2514, 0.485], ["O", 0.8508, 0.7813, 0.2112], ["O", 0.421, 0.0854, 0.0408], ["O", 0.3019, 0.3992, 0.4037], ["O", 0.6015, 0.1304, 0.6511], ["Si", 0.8345, 0.4945, 0.3498], ["O", 0.3374, 0.7443, 0.835], ["O", 0.2612, 0.1814, 0.9172], ["Ta", 0.4471, 0.0972, 0.4045], ["O", 0.3542, 0.9603, 0.3913], ["O", 0.3336, 0.1875, 0.3213], ["O", 0.5845, 0.394, 0.2819], ["O", 0.6229, 0.6069, 0.2244], ["O", 0.2951, 0.9736, 0.8616], ["O", 0.9156, 0.0828, 0.7727], ["Ta", 0.7921, 0.6206, 0.896], ["O", 0.8288, 0.6983, 0.5692]]}, "structure_after_r2scan": {"lattice_angstrom": [[12.091, 0.051, 0.102], [0.051, 12.182, -0.093], [0.102, -0.093, 11.677]], "sites_fractional": [["O", 0.126, 0.2748, 0.2918], ["O", 0.5342, 0.4139, 0.7977], ["Ta", 0.7126, 0.8777, 0.967], ["O", 0.9062, 0.6568, 0.9952], ["Si", 0.4729, 0.4599, 0.6835], ["O", 0.0147, 0.406, 0.7521], ["O", 0.1623, 0.425, 0.5754], ["O", 0.4906, 0.9318, 0.7148], ["O", 0.2322, 0.474, 0.2075], ["O", 0.7733, 0.2295, 0.8656], ["O", 0.8652, 0.8725, 0.0012], ["O", 0.7865, 0.4787, 0.7977], ["Ta", 0.8709, 0.3523, 0.7906], ["O", 0.721, 0.5396, 0.0115], ["O", 0.9937, 0.9806, 0.571], ["Ta", 0.4134, 0.8726, 0.8403], ["Si", 0.2797, 0.3664, 0.5444], ["O", 0.3199, 0.2764, 0.1201], ["Ta", 0.2726, 0.3198, 0.2718], ["O", 0.0236, 0.7787, 0.6382], ["Ta", 0.6688, 0.7534, 0.2351], ["O", 0.6383, 0.9733, 0.0765], ["Si", 0.8098, 0.0965, 0.8645], ["Si", 0.6707, 0.1253, 0.528], ["O", 0.7328, 0.4597, 0.4333], ["Ta", 0.484, 0.9623, 0.1276], ["O", 0.1775, 0.0658, 0.4761], ["O", 0.3537, 0.4615, 0.9066], ["O", 0.2441, 0.7334, 0.2198], ["O", 0.5418, 0.8385, 0.2275], ["O", 0.2139, 0.092, 0.7113], ["O", 0.0997, 0.8423, 0.1003], ["O", 0.2649, 0.2373, 0.5522], ["Si", 0.2941, 0.0973, 0.8186], ["O", 0.5971, 0.0618, 0.435], ["O", 0.3297, 0.9009, 0.121], ["Ta", 0.8336, 0.2534, 0.0422], ["Si", 0.3702, 0.2024, 0.0144], ["O", 0.9355, 0.4069, 0.373], ["O", 0.5271, 0.4588, 0.0375], ["O", 0.9382, 0.171, 0.4338], ["Si", 0.0323, 0.8587, 0.529], ["Si", 0.9391, 0.6764, 0.6505], ["O", 0.413, 0.0714, 0.5637], ["Si", 0.2201, 0.9556, 0.4093], ["O", 0.9491, 0.8129, 0.4303], ["O", 0.9022, 0.6593, 0.7797], ["Si", 0.2131, 0.8602, 0.1763], ["O", 0.727, 0.772, 0.3889], ["O", 0.8534, 0.1028, 0.9981], ["O", 0.0418, 0.6354, 0.1562], ["O", 0.365, 0.3917, 0.6453], ["Ta", 0.6014, 0.3657, 0.4409], ["Ta", 0.2972, 0.5885, 0.8383], ["O", 0.9044, 0.236, 0.1876], ["O", 0.1603, 0.8584, 0.4828], ["O", 0.5516, 0.4547, 0.5703], ["O", 0.7217, 0.9986, 0.857], ["O", 0.6917, 0.7631, 0.0767], ["Ta", 0.1896, 0.6077, 0.1459], ["O", 0.4184, 0.577, 0.7262], ["O", 0.7859, 0.065, 0.5506], ["O", 0.4921, 0.2538, 0.4413], ["Ta", 0.6504, 0.4667, 0.1441], ["Si", 0.1807, 0.1438, 0.5885], ["O", 0.1714, 0.9411, 0.2804], ["O", 0.7049, 0.7453, 0.8631], ["O", 0.7005, 0.3162, 0.0845], ["O", 0.4618, 0.2749, 0.9494], ["O", 0.8767, 0.6144, 0.3668], ["Ta", 0.923, 0.1175, 0.6069], ["O", 0.8574, 0.2671, 0.6588], ["Si", 0.0872, 0.4856, 0.6715], ["Si", 0.487, 0.0632, 0.6744], ["O", 0.9208, 0.3457, 0.9546], ["Si", 0.8447, 0.7282, 0.4353], ["O", 0.0071, 0.5678, 0.6055], ["Si", 0.4751, 0.4027, 0.9247], ["O", 0.2305, 0.621, 0.9913], ["O", 0.4201, 0.1244, 0.7785], ["O", 0.5092, 0.8681, 0.9586], ["Ta", 0.974, 0.267, 0.3254], ["O", 0.0607, 0.1958, 0.6136], ["O", 0.1725, 0.5539, 0.7557], ["Ta", 0.9528, 0.77, 0.0951], ["O", 0.7967, 0.468, 0.2166], ["O", 0.4936, 0.0574, 0.2488], ["O", 0.698, 0.2497, 0.4848], ["O", 0.8514, 0.7784, 0.2097], ["O", 0.4276, 0.0862, 0.0408], ["O", 0.3101, 0.3982, 0.4125], ["O", 0.6045, 0.1207, 0.6526], ["Si", 0.8315, 0.4921, 0.3478], ["O", 0.3375, 0.7417, 0.8308], ["O", 0.2671, 0.1786, 0.9258], ["Ta", 0.4441, 0.0993, 0.4031], ["O", 0.3515, 0.9639, 0.3929], ["O", 0.3305, 0.1902, 0.3252], ["O", 0.5819, 0.398, 0.2811], ["O", 0.6216, 0.6095, 0.2246], ["O", 0.2978, 0.9702, 0.8661], ["O", 0.9048, 0.0812, 0.7672], ["Ta", 0.7916, 0.62, 0.8942], ["O", 0.8331, 0.6968, 0.5703]]}, "run_times": ["r²SCAN and HSE06 on the channel's crystal in our DFT code (4 atoms): 11 s on 16 vCPUs (Intel Xeon).", "melt, quench and vibrations of the glass with PET-MAD, 6 runs (104 atoms): 1,718 to 2,191 s each on 4 vCPUs (AMD EPYC).", "r²SCAN relaxation of the glass in our DFT code, 6 runs (104 atoms): 182 to 539 s each on 16 vCPUs (AMD EPYC, Intel Xeon).", "levels of the glass in our DFT code, once with HSE06 and twice with dielectric-dependent PBE0, 6 runs (104 atoms): 229 to 577 s each on 16 vCPUs (AMD EPYC, Intel Xeon).", "melt and quench of the insulator on the channel with PET-MAD, 10 runs (294 atoms): 767 to 2,152 s each on 16 vCPUs (AMD EPYC, Intel Xeon).", "r²SCAN relaxation of the stack in our DFT code, 10 runs (384 atoms): 377 to 738 s each on 16 vCPUs (AMD EPYC, Intel Xeon)."]}